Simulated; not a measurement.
{"formula": "RbBiMgTe3", "space_group": "P2_1/m", "property": "Bader charges", "method": {"name": "r²SCAN+rVV10, with Bader's analysis of the density", "program": "our DFT code", "known_error": "In our tests on over 100 crystals, our DFT code's and VASP's mean charges of an element differed by 0.01 e in the median, and by about 0.3 e at most, in perchlorates, where our DFT code's match a calculation with all the electrons."}, "notes": ["Sites are numbered by element in the order of the structure's list, and are given only where an element's atoms differ by 0.05 e or more.", "A Bader charge is not an oxidation state: in a salt it's usually smaller, and in an alloy it also counts how the atoms share the space.", "Our own script averages the atoms' charges, and gives any maximum of the density on a bond between two like atoms of a non-metal or metalloid to those atoms.", "The values leave out spin–orbit coupling.", "The remaining notes are on the crystal's structure and ground state.", "Without spin–orbit coupling, the gap in r²SCAN+rVV10 of a compound of Pb, Bi or Po can be far wider than the real one, as it is in PbTe and Bi₂Te₃.", "With spin–orbit coupling a gap in r²SCAN+rVV10 is usually too narrow, so it needn't be nearer the real one than the gap without."], "structure": {"cell": {"a": 9.887, "b": 4.551, "c": 10.591, "beta": 107.21}, "sites": [["Rb", "2e", 0.2067, 0.25, 0.245], ["Bi", "2e", 0.6699, 0.25, 0.1249], ["Mg", "2e", 0.0866, 0.25, 0.6118], ["Te", "2e", 0.1117, 0.25, 0.8794], ["Te", "2e", 0.5377, 0.25, 0.8346], ["Te", "2e", 0.7931, 0.25, 0.468]], "relaxed_in": "r²SCAN+rVV10", "starting_structure": "a calculated one from the Alexandria database"}, "values": {"mean_charges_e": {"Rb": 0.8, "Bi": 0.85, "Mg": 1.59, "Te": -1.08}, "charges_of_unlike_sites_e": {"Te1": -1.03, "Te2": -0.7, "Te3": -1.51}, "mean_basin_volumes_Å3": {"Rb": 30.0, "Bi": 26.9, "Mg": 7.3, "Te": 51.6}}, "ground_state": {"method": "r²SCAN+rVV10", "program": "our DFT code", "energy_above_hull_meV_per_atom": 7, "magnetic_order": "none"}, "notes_on_the_results": {"notes": ["The basins leave out 4% of the cell, where the density is under 0.001 electrons per bohr³."]}, "run_times": {"this_property": ["Our DFT code, r²SCAN+rVV10 single point with Bader charges (12 atoms, 80 k-points): 18 s on 16 vCPUs (AMD EPYC)."]}}